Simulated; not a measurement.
{"formula": "C8H7BrO2", "space_group": "P2_1", "property": "Bader charges", "method": {"name": "r²SCAN+rVV10, with Bader's analysis of the density", "program": "our DFT code", "known_error": "In our tests on over 100 crystals, our DFT code's and VASP's mean charges of an element differed by 0.01 e in the median, and by about 0.3 e at most, in perchlorates, where our DFT code's match a calculation with all the electrons."}, "notes": ["Sites are numbered by element in the order of the structure's list, and are given only where an element's atoms differ by 0.05 e or more.", "A Bader charge is not an oxidation state: in a salt it's usually smaller, and in an alloy it also counts how the atoms share the space.", "Our own script averages the atoms' charges, and gives any maximum of the density on a bond between two like atoms of a non-metal or metalloid to those atoms.", "The remaining notes are on the crystal's structure and ground state.", "In a crystal of molecules, the gap in r²SCAN+rVV10 was typically 35 to 45% narrower than by G₀W₀ in our tests."], "structure": {"cell": {"a": 4.548, "b": 5.292, "c": 15.357, "beta": 94.69}, "sites": [["C", "2a", 0.0186, 0, 0.2589], ["C", "2a", 0.0588, 0.8503, 0.333], ["C", "2a", 0.0931, 0.1247, 0.659], ["C", "2a", 0.1883, 0.4274, 0.8077], ["C", "2a", 0.2979, 0.0537, 0.7264], ["C", "2a", 0.3496, 0.8132, 0.0567], ["C", "2a", 0.3504, 0.2048, 0.8007], ["C", "2a", 0.4194, 0.6301, 0.1307], ["H", "2a", 0.0142, 0.8617, 0.9708], ["H", "2a", 0.0566, 0.0098, 0.6008], ["H", "2a", 0.1431, 0.1722, 0.2525], ["H", "2a", 0.2195, 0.5469, 0.8651], ["H", "2a", 0.2952, 0.9972, 0.0839], ["H", "2a", 0.4224, 0.8807, 0.7211], ["H", "2a", 0.4472, 0.3398, 0.9765], ["O", "2a", 0.1189, 0.7192, -0.0005], ["O", "2a", 0.2885, 0.428, 0.1328], ["Br", "2a", 0.3186, 0.9678, 0.4274]], "relaxed_in": "r²SCAN+rVV10", "starting_structure": "a measured one from the Crystallography Open Database"}, "values": {"mean_charges_e": {"C": 0.16, "H": 0.17, "O": -1.2, "Br": -0.08}, "charges_of_unlike_sites_e": {"C1": 0.01, "C2": -0.13, "C3": 0.02, "C4": -0.04, "C5": -0.02, "C6": 0.49, "C7": -0.02, "C8": 0.99, "H1": 0.63, "H2": 0.09, "H3": 0.1, "H4": 0.11, "H5": 0.09, "H6": 0.08, "H7": 0.07}, "mean_basin_volumes_Å3": {"C": 9.7, "H": 5.1, "O": 15.5, "Br": 39.0}}, "ground_state": {"method": "r²SCAN+rVV10", "program": "our DFT code", "energy_above_hull_meV_per_atom": 235, "magnetic_order": "none"}, "notes_on_the_results": {"notes": ["The remaining notes are on the crystal's structure and ground state.", "Its volume ends 7% smaller than in the measured structure from which it began. The calculation leaves out thermal and zero-point expansion."]}, "run_times": {"this_property": ["Our DFT code, r²SCAN+rVV10 single point with Bader charges (36 atoms, 112 k-points): 27 s on 16 vCPUs (AMD EPYC)."]}}